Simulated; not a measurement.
{"formula": "CsRbSiTeS2", "space_group": "C2/m", "property": "refractive index and optical absorption", "method": {"name": "r²SCAN+rVV10 by independent particles, moved to HSE06's gap, without excitons, local fields, phonons or spin–orbit coupling", "program": "dft", "known_error": "In our tests on 54 crystals with direct gaps over 1.2 eV, it missed the refractive index measured below the gap by 3% on average, while Abbe numbers were about a quarter too high, and absorption near the edge was often only half the measured."}, "notes": ["If p, d or f levels of Te form a band edge, spin–orbit coupling mixes them, which can brighten a weak or forbidden transition, though not one that parity forbids, and can shrink the spread between polarisations.", "The onsets share the error of HSE06's gap. In our tests on 150 semiconductors to which it gave 1 to 4 eV, HSE06 missed the measured gap by 0.3 eV on average, and was up to about 1 eV too narrow in ionic ones.", "Coordinates of k are in the reciprocal axes of the conventional cell.", "The remaining notes are on the crystal's structure and ground state.", "The gap in r²SCAN+rVV10 is typically 20 to 30% too narrow, by our tests."], "caution": "Some of these results are doubtful; see the notes after them.", "structure": {"cell": {"a": 13.951, "b": 7.194, "c": 10.265, "beta": 126.88}, "sites": [["Cs", "4i", 0.2299, 0, 0.8469], ["Rb", "4i", 0.4306, 0, 0.6376], ["Si", "4i", 0.1142, 0, 0.1718], ["Te", "4i", 0.1059, 0, 0.4044], ["S", "4g", 0, 0.2249, 0], ["S", "4i", 0.284, 0, 0.2287]], "relaxed_in": "r²SCAN+rVV10", "starting_structure": "a calculated one from the Open Quantum Materials Database"}, "values": {"refractive_index_at_long_wavelengths": 2.01, "electronic_permittivity": 4.05, "refractive_index_at_589_nm": 2.1, "refractive_index_at_589_nm_by_polarisation": {"along b": 1.97, "perpendicular to the bc plane": 2.09, "along c": 2.23}, "birefringence_at_long_wavelengths": 0.203, "birefringence_at_589_nm": 0.262, "abbe_number": 16, "onset_of_direct_absorption_at_1_per_μm_eV": 3.36, "onset_above_band_gap_eV": 0.44, "onset_of_direct_absorption_at_10_per_μm_eV": 4.09, "direct_absorption_at_589_nm_per_μm": 0, "efficiency_of_an_ideal_solar_cell_0.5_μm_thick_by_direct_absorption_percent": 1.8}, "ground_state": {"method": "r²SCAN+rVV10", "program": "dft", "energy_above_hull_meV_per_atom": 7, "magnetic_order": "none"}, "notes_on_the_results": {"notes": ["Every transition is moved up by 0.55 eV, which makes the least direct gap 3.11 eV, as in HSE06. The band gap in HSE06 is 2.93 eV, and without phonons nothing is absorbed between the two.", "The transition across r²SCAN+rVV10's least direct gap, at a point near k = (0.65, 0, 0.03), is weak: its Kane energy 2|p|²/m is 0.02 eV, as a mean over polarisations. The first transition at that point whose mean Kane energy is 1 eV or more lies 1.65 eV higher.", "Some polarisation reaches 1 per μm at 3.34 eV, and at 3.79 eV all of them do, a spread of 0.45 eV. The first polarisation lies at 62° from a and the last along b, 90° apart.", "Up to 10 eV, the mean ε₂, smoothed by 0.1 eV, has peaks of 5.2 at 6.3 eV and 7.4 at 7.6 eV.", "Sunlight (AM1.5G) offers 2.3 mA/cm² above the band gap of 2.93 eV, of which a film 500 nm thick on a mirror, with no reflection at its front, absorbs 0.7 by direct transitions. With only the radiative loss of a perfect absorber with that gap, a film's efficiency would be 1.8%.", "Spin–orbit coupling, which is left out, narrows the least direct gap by 0.10 eV, and may move the onsets by as much."]}, "run_times": {"this_property": ["HSE06 single point with band energies (12 atoms, 30 k-points, bands at 6 k-points): 34 s on 16 vCPUs (Intel Xeon).", "r²SCAN+rVV10 single point with independent-particle optics (12 atoms, 45 k-points, 121 bands, k·p interpolation between the k-points): 1.9 min on 4 vCPUs (Intel Xeon).", "r²SCAN+rVV10 single point with independent-particle optics (12 atoms, 45 k-points, 1 k-point for the optics, 29 empty bands): 50 s on 4 vCPUs (Intel Xeon).", "Together these used 20 vCPU-minutes."]}}